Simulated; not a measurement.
{"formula": "Ag8Sb5As3S16", "space_group": "P1", "property": "relaxed structure and formation energy", "method": {"name": "r²SCAN", "program": "dft", "known_error": "On compounds other than oxides and halides in our tests, it missed measured formation enthalpies by 0.06 eV per atom and volumes by 1.6% on average. Its competing phases and elements may have used any of our builds. Put on one zero, their energies agreed within 0.13 meV per atom in nine of ten, but about one magnetic run in fifty ended in another state."}, "notes": ["The values with spin–orbit coupling rest on a further run, with no atom moved. All the others leave it out.", "The hull is built from a list of measured and predicted phases of these elements, in the same method. Most of those were relaxed by a learned potential and then loosely by DFT, which in a few left the potential's cell as it was.", "In our tests the cohesive energies of 22 transition metals missed by 0.4 eV per atom on average, and a compound carries its elements' errors in proportion.", "A label such as Ag1 counts that element's sites, in the structure's order.", "Our list of phases has no other structure of this formula, so none was compared.", "The relaxed crystal is itself among the listed phases, one from the Materials Project.", "r²SCAN puts Cu's and Ag's filled d levels too high, so such a compound's gap is typically 0.6 to 1.1 eV too narrow, and can close."], "values": {"formation_energy_eV_per_atom": -0.22, "energy_above_hull_meV_per_atom": 11, "cohesive_energy_eV_per_atom": 3.08, "band_gap_eV": 1.29, "gap_is_direct": false, "least_direct_gap_eV": 1.33, "density_g_per_cm3": 5.21, "volume_Å3_per_atom": 22.02, "magnetic_order": "none", "formation_energy_with_spin_orbit_eV_per_atom": -0.215, "band_gap_with_spin_orbit_eV": 1.26, "least_direct_gap_with_spin_orbit_eV": 1.3, "dimensions_of_bonding": 3, "is_polar": true, "nearest_neighbours_Å": {"As–S": 2.25, "Sb–S": 2.45, "Ag–S": 2.57}, "neighbours": {"Ag1 and Ag2": "6 S (4 at 2.57 to 2.89 and 2 at 3.27 to 3.32 Å)", "Ag3, Ag4, Ag7 and Ag8": "5 S (4 at 2.59 to 2.81 and 1 at 3.17 to 3.30 Å) [1 more S at 3.44 to 3.45 Å]", "Ag5": "6 S at 2.58 to 3.32 Å [AgS₆ octahedron, uneven bonds, angles 70 to 106°]", "Ag6": "6 S (3 at 2.57 to 2.63 and 3 at 2.97 to 3.32 Å)", "Sb1, Sb2 and Sb5": "5 S at 2.48 to 3.17 Å [1 more S at 3.51 to 3.54 Å]", "Sb3": "5 S (3 at 2.45 to 2.49 and 2 at 3.21 to 3.32 Å) [SbS₃ trigonal pyramid; 1 more S at 3.49 Å]", "Sb4": "5 S (3 at 2.50 to 2.61 and 2 at 2.99 to 3.02 Å) [1 more S at 3.50 Å]", "As1, As2 and As3": "3 S at 2.25 to 2.31 Å [AsS₃ trigonal pyramid]", "S1, S8 and S16": "1 As at 2.30 to 2.31 Å, 1 Sb at 2.51 to 2.52 Å and 4 Ag (1 at 2.62 to 2.63 and 3 at 3.23 to 3.32 Å)", "S2, S7 and S15": "1 As at 2.25 Å, 3 Ag at 2.57 to 2.80 Å and 1 Sb at 3.14 to 3.17 Å", "S3": "2 Sb at 2.45 and 2.83 Å and 2 Ag at 2.60 Å", "S4, S11 and S14": "2 Sb at 2.48 to 2.67 Å and 2 Ag at 2.60 to 2.93 Å", "S5": "1 As at 2.27 Å, 2 Ag at 2.57 and 2.59 Å and 2 Sb at 2.99 and 3.32 Å", "S6": "3 Sb (1 at 2.49, 1 at 2.69 and 1 at 3.21 Å) and 2 Ag at 2.62 and 2.97 Å", "S9": "2 Sb at 2.49 and 2.51 Å and 4 Ag (1 at 2.63 and 3 at 3.17 to 3.29 Å)", "S10": "2 Sb at 2.45 and 3.02 Å and 3 Ag (1 at 2.59, 1 at 2.65 and 1 at 2.81 Å)", "S12 and S13": "1 As at 2.28 Å, 2 Ag at 2.57 to 2.60 Å and 1 Sb at 2.83 to 2.87 Å"}, "shortest_distances_of_other_pairs_Å": {"Ag–Ag": 3.45, "Ag–Sb": 3.55, "Ag–As": 3.57, "Sb–Sb": 3.7}, "lowest_mixture_of_other_formulas": [{"formula": "AgSbS2", "space_group": "C2/c", "share_of_atoms": 0.625, "formation_energy_eV_per_atom": -0.264, "structure_is_from": "the Materials Project"}, {"formula": "AgAsS2", "space_group": "R-3", "share_of_atoms": 0.375, "formation_energy_eV_per_atom": -0.177, "structure_is_from": "the Materials Project"}], "energy_above_that_mixture_meV_per_atom": 11}, "structure": {"cell": {"a": 5.925, "b": 8.681, "c": 13.781, "alpha": 96.22, "beta": 90.15, "gamma": 89.97}, "sites": [["Ag", "1a", 0, 0, 0], ["Ag", "1a", -0.0027, 0.5038, 0.4989], ["Ag", "1a", 0.0172, 0.0853, 0.6337], ["Ag", "1a", 0.4781, 0.0478, 0.7826], ["Ag", "1a", 0.4936, 0.1515, 0.4161], ["Ag", "1a", 0.4974, 0.6488, 0.9172], ["Ag", "1a", 0.5156, 0.5546, 0.2809], ["Ag", "1a", 0.9772, 0.5914, 0.1328], ["Sb", "1a", 0.0293, 0.8597, 0.349], ["Sb", "1a", 0.4705, 0.2886, 0.067], ["Sb", "1a", 0.52, 0.4036, 0.6672], ["Sb", "1a", 0.533, 0.789, 0.5579], ["Sb", "1a", 0.9651, 0.353, 0.8495], ["As", "1a", 0.009, 0.2482, 0.2551], ["As", "1a", 0.4857, 0.8982, 0.1586], ["As", "1a", 0.9848, 0.7446, 0.7561], ["S", "1a", 0.0523, 0.1457, 0.4016], ["S", "1a", 0.0843, 0.4948, 0.3134], ["S", "1a", 0.1078, 0.3803, 0.6563], ["S", "1a", 0.118, 0.8229, 0.5335], ["S", "1a", 0.3683, 0.7568, 0.7598], ["S", "1a", 0.3762, 0.3156, 0.8785], ["S", "1a", 0.4082, 0.6517, 0.0997], ["S", "1a", 0.4409, 0.003, 0.0134], ["S", "1a", 0.5532, 0.5035, 0.505], ["S", "1a", 0.5856, 0.1355, 0.5982], ["S", "1a", 0.6163, 0.824, 0.3759], ["S", "1a", 0.6241, 0.2621, 0.259], ["S", "1a", 0.8693, 0.883, 0.1542], ["S", "1a", 0.8796, 0.3242, 0.0372], ["S", "1a", 0.9096, 0.9909, 0.8161], ["S", "1a", 0.9386, 0.6391, 0.9012]], "relaxed_in": "r²SCAN", "before_relaxation": {"source": "a calculated one from the Materials Project", "space_group": "P1", "cell": {"a": 5.974, "b": 8.812, "c": 13.715, "alpha": 95.73, "beta": 90.35, "gamma": 90.09}, "sites": [["Ag", "1a", 0, 0, 0], ["Ag", "1a", 0.0001, 0.5023, 0.4986], ["Ag", "1a", 0.0204, 0.0944, 0.6329], ["Ag", "1a", 0.4798, 0.0489, 0.7845], ["Ag", "1a", 0.4969, 0.148, 0.4211], ["Ag", "1a", 0.4996, 0.6482, 0.9218], ["Ag", "1a", 0.5172, 0.5492, 0.2859], ["Ag", "1a", 0.9792, 0.596, 0.1334], ["Sb", "1a", 0.0313, 0.8588, 0.3529], ["Sb", "1a", 0.4716, 0.2885, 0.0697], ["Sb", "1a", 0.5211, 0.4077, 0.6718], ["Sb", "1a", 0.5357, 0.7951, 0.5613], ["Sb", "1a", 0.9636, 0.3563, 0.8521], ["As", "1a", 0.0081, 0.2461, 0.2557], ["As", "1a", 0.4897, 0.8991, 0.1622], ["As", "1a", 0.9876, 0.7466, 0.7569], ["S", "1a", 0.0594, 0.1397, 0.404], ["S", "1a", 0.0874, 0.4907, 0.3146], ["S", "1a", 0.1072, 0.3877, 0.6586], ["S", "1a", 0.1162, 0.8307, 0.5401], ["S", "1a", 0.372, 0.7589, 0.7655], ["S", "1a", 0.3788, 0.3147, 0.879], ["S", "1a", 0.4087, 0.6544, 0.104], ["S", "1a", 0.4383, 0.0083, 0.0152], ["S", "1a", 0.558, 0.5153, 0.5083], ["S", "1a", 0.5897, 0.1413, 0.6032], ["S", "1a", 0.6139, 0.8214, 0.3755], ["S", "1a", 0.6235, 0.259, 0.2647], ["S", "1a", 0.8737, 0.8848, 0.1543], ["S", "1a", 0.8833, 0.3299, 0.0426], ["S", "1a", 0.9104, 0.9904, 0.8166], ["S", "1a", 0.9369, 0.6369, 0.9039]]}}, "notes_on_the_results": {"notes": ["DFT reaches this structure both by itself and after a learned potential has taken the relaxation's first steps. No distortion of lower symmetry was looked for, except any that an order of spins or orbitals brings, so the crystal may be unstable against one.", "Through its 5 to 6 S, each Ag shares edges with 3 to 4 Ag, 2 to 3 Sb and 0 to 2 As, and corners with 3 to 5 Ag (Ag–S–Ag 90 to 177°), 2 to 4 Sb and 0 to 4 As. Through its 5 S, each Sb shares edges with 4 Ag and 0 to 2 Sb, and corners with 5 Ag, 2 to 3 Sb (Sb–S–Sb 110 to 160°) and 1 to 3 As. Through their 3 S, As1 and As2 each share edges with 2 Ag, and corners with 5 Ag and 3 Sb. Through its 3 S, As3 shares edges with 2 Ag, and corners with 5 Ag and 4 Sb.", "The formation energy is relative to fcc Ag, rhombohedral Sb, black As (not its usual form) and orthorhombic S₈.", "No moments survive from a start with parallel spins.", "The band gap is indirect, from the zone-boundary point k = (0.5, 0, 0) to a point near k = (0.41, −0.1, 0.3). At their nearest, the two edges' k-points lie 0.18 Å⁻¹ apart. The least direct gap lies at a point near k = (0.45, −0.05, 0.04). Here k is in the reciprocal axes of the conventional cell."]}, "run_times": {"relaxation_and_ground_state": ["The learned potential PET-MAD, first guess at the structure, which DFT may not use (32 atoms): 20 s on 4 vCPUs (AMD EPYC).", "r²SCAN single point, 3 runs (32 atoms): from 26 s (18 k-points, spin-polarised) to 32 s (64 k-points) on 16 vCPUs (AMD EPYC), summing to 84 s.", "r²SCAN single point (32 atoms, 12 k-points): 38 s on 4 vCPUs (AMD EPYC).", "r²SCAN relaxation, 2 runs (32 atoms): 29 s (12 k-points, 7 steps) and 60 s (18 k-points, 10 steps) on 16 vCPUs (AMD EPYC).", "r²SCAN single point with band energies, 4 runs (32 atoms, 18 k-points): from 42 s (bands at 30 k-points) to 63 s (bands at 61 k-points) on 16 vCPUs (AMD EPYC), summing to 3.6 min.", "r²SCAN+SOC single point with band energies (32 atoms, 12 k-points, bands at 16 k-points): 58 s on 16 vCPUs (AMD EPYC).", "Together these used 2.0 vCPU-hours."]}}